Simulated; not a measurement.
{"formula": "Rb2PtBrCl3", "space_group": "Amm2", "property": "band gap under pressure", "method": {"name": "r²SCAN+rVV10, from cells of slightly less and more volume with the shape and atoms relaxed, at 0 K", "program": "our DFT code", "known_error": "In our tests of r²SCAN on nine mostly stiff crystals without moments, the gap's dE/d ln V was on average 1.0 eV from the measured one and its dE/dP 7 meV per GPa, though a soft crystal's error per GPa can be many times that."}, "notes": ["The slopes leave out spin–orbit coupling, which can change them.", "The remaining notes are on the crystal's structure and ground state.", "In our tests on compounds of Rh, Ir, Pd, Pt or Au with oxygen or a halogen, the gap in r²SCAN+rVV10 was typically 30 to 50% narrower than HSE06's, which may itself be too wide.", "With spin–orbit coupling a gap in r²SCAN+rVV10 is usually too narrow, so it needn't be nearer the real one than the gap without."], "caution": "Some of these results are doubtful; see the notes after them.", "values": {"gap_slope_with_pressure_meV_per_GPa": -60.6, "gap_slope_with_log_volume_eV": 0.91, "least_direct_gap_slope_with_log_volume_eV": 0.91, "hydrostatic_bulk_modulus_GPa": 15.1}, "structure": {"cell": {"a": 4.365, "b": 10.426, "c": 9.891}, "sites": [["Rb", "4d", 0, 0.2402, 0], ["Pt", "2b", 0.5, 0, 0.2517], ["Br", "2b", 0.5, 0, 0.4984], ["Cl", "2b", 0.5, 0, 0.0161], ["Cl", "4e", 0.5, 0.222, 0.2509]], "relaxed_in": "r²SCAN+rVV10", "starting_structure": "a calculated one, made by putting other elements into a structure from the Materials Project or the Crystallography Open Database and relaxing it with the learned potential PET-OMat"}, "ground_state": {"method": "r²SCAN+rVV10", "program": "our DFT code", "energy_above_hull_meV_per_atom": 35, "band_gap_eV": 2.06, "band_gap_with_spin_orbit_eV": 1.81, "magnetic_order": "none"}, "repeats": [{"of": "a calculation under pressure", "report": ["This is VASP's calculation of the response to pressure, in r²SCAN+rVV10, after the crystal was relaxed again.", "Under pressure: with 2% less and more volume (steps of 0.02 in ln V), and the shape and atoms relaxed, the pressure changes by +0.32 and −0.28 GPa, which is a bulk modulus of 15.0 GPa.", "The r²SCAN+rVV10 gap changes by −18 meV when squeezed and by +18 meV when stretched, so dE/d ln V is 0.90 eV and dE/dP is −59.9 meV per GPa.", "The gap stays direct, so the least direct gap has the same slope.", "To allow for noise, this repeat takes a kink 1.5 times as large as a first run would. It may leave a strained cell's shape less fully relaxed, and doesn't refine its search for the band edges."], "run_times": {"this_calculation": ["The learned potential PET-OMat, finite-difference Hessian to precondition DFT's relaxation, 4 runs (7 atoms): 7 to 10 s each on 4 vCPUs (AMD EPYC), summing to 32 s."]}}], "notes_on_the_results": {"notes": ["With 2% less and more volume (steps of 0.02 in ln V), and the shape and atoms relaxed, the pressure changes by +0.32 and −0.29 GPa, which is a bulk modulus of 15.1 GPa. Each 1% of volume changes a by 0.30%, b by 0.29% and c by 0.41%.", "The r²SCAN+rVV10 gap changes by −19 meV when squeezed and by +18 meV when stretched, so dE/d ln V is 0.91 eV and dE/dP is −60.6 meV per GPa.", "The gap stays direct, so the least direct gap has nearly the same slope.", "A slope of under 1 eV in the volume is within the method's error, so even its sign is unsure."]}, "run_times": {"this_property": ["Our DFT code, r²SCAN+rVV10 relaxation in a fixed cell, 8 runs (7 atoms, 168 k-points): from 9 s (3 steps) to 16 s (5 steps) on 16 vCPUs (Intel Xeon), summing to 93 s.", "Our DFT code, r²SCAN+rVV10 single point with band energies, 3 runs (7 atoms, 48 k-points, bands at 31 k-points): 8 s each on 4 vCPUs (AMD EPYC), summing to 24 s.", "Together these used 26 vCPU-minutes."]}}